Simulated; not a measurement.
{"title": "Selective deposition: TiCl₄ [titanium tetrachloride] on a layer of the inhibitor SiMe₂(NMe₂)₂ [bis(dimethylamino)dimethylsilane] on bare TiN(100)", "layer": {"each_molecule_binds_by": "SiMe₂(NMe₂)₂ → SiC₄H₁₂N* + C₂H₆N*", "molecules_in_the_full_cell": 2, "molecules_per_nm2": 1.1, "note": "The layer is taken as given here, whether or not it would form and last at a process's temperature."}, "notation": "A star marks what is bound to the surface, and an inhibitor's group is written as its formula in square brackets.", "series": [{"series": "Selective deposition: TiCl₄ [titanium tetrachloride] on a layer of SiMe₂(NMe₂)₂ [bis(dimethylamino)dimethylsilane] on each surface", "what_changes": "the surface"}, {"series": "Selective deposition: each precursor on a layer of SiMe₂(NMe₂)₂ [bis(dimethylamino)dimethylsilane] on bare TiN(100)", "what_changes": "the precursor"}, {"series": "Selective deposition: TiCl₄ [titanium tetrachloride] on a layer of each inhibitor on bare TiN(100)", "what_changes": "the inhibitor"}], "method": {"slab": "The slab was cut from the bulk crystal, with 4 atomic layers. The lowest 2 are held at the bulk's places. Its pattern was then repeated in a wider cell. Learned potentials proposed the layer's packing. For this record DFT relaxed all but the 80 held atoms of the slab's 214 (Ti₈₀Si₂C₁₂H₃₆N₈₄), in a periodic cell of 13.36 by 13.36 Å at 90° (1.78 nm²) that is 25 Å high. Those atoms and that height are the full layer's.", "dft": "Plane-wave PAW DFT, with a cutoff of 510 eV (around which the plane waves fade out), a 2×2 mesh of k-points shifted from Γ by 0.5 and 0.5 of a step, Gaussian smearing of 0.2 eV and a dipole correction. Each gas is one molecule in a box, at the same cutoff. Structures were converged on r²SCAN+rVV10's own forces, to 0.05 eV/Å, or at worst 0.1, unless a doubt says otherwise, by our optimiser, in which a learned potential only chooses the next point. Each energy is then a single point with a search for lower electronic states, magnetic ones included. The values in optB88-vdW and rev-vdW-DF2 are such single points on r²SCAN+rVV10's structures, and not those methods' own minima or saddles.", "search": "The structures were proposed by the potential PET-MAD (PET-MAD-S 1.6, learned from r²SCAN without spin), with D3(BJ) added. For binding, the whole precursor was dropped on the layer from up to 28 starts, and the lowest were briefly annealed with the layer. A reaction's own start counts as bound too, unless the potential's way in to it has a hump that would hinder it. A lower start behind such a hump is noted, or listed as a reaction if it binds by over 1.8 eV. Each search's energies count from the lowest, in DFT, of a few forms of the layer alone, among them any lower one that it had itself made. These reactions were searched, unless a note says otherwise: the sort that is fastest on the clean face and up to two others, at the roomiest places that the layer leaves, and the likeliest of a few sorts of attack on the inhibitor. For each, the precursor was lowered into the layer from up to 28 starts, held with its bonds half made, and annealed. The lowest structures were climbed to saddles, or scanned along those bonds. Where the top was low, the precursor was also drawn back out by stages, to look for a higher point on its way in. DFT then converged the best path's top and its products, but didn't follow the path between them. A saddle has a negative curvature in DFT along the reacting bonds, and may have soft unstable motions besides. Where none was reached, the top is a structure that springs held, without the springs' energy, which can lie above or below the true saddle. Where the way in has a top too, the values are for the one whose free energy at 500 K is estimated to be higher, and each rate takes whichever is higher by its own method and temperature. A second learned potential also annealed some of the best structures, and its structure is used where DFT found that clearly lower. A lower pose or path, or another reaction altogether, may exist.", "states": "All of these are r²SCAN+rVV10's, unless a key names another method. An atom's number is its place in the cell, and a bonded neighbour is any atom within about 1.3 times the sum of the covalent radii, which at a saddle can be a mere contact. Energies count from the surface before the step, with any arriving gas far away. Atoms' moments are Hirshfeld's. The dipole is the whole cell's, and is positive where its positive end is on top. The room above a site is the mean distance to the inhibitors' nearest heavy atom from points 1.5, 3 and 4.5 Å above it, each counted up to 6 Å. Positions are those of the precursor and the atoms that hold it, with the vacuum along +z.", "rates": "Rates are by transition-state theory, from each named method's energies on r²SCAN+rVV10's structures, with a value for each temperature. The spread is the range of the methods' logarithms. rev-vdW-DF2 and optB88-vdW are close kin, so their agreement shows little. Gases are ideal, with their translation, rigid rotation, symmetry number and spin. Vibrations from the clean face are r²SCAN+rVV10's harmonic ones for the same sort of state without the inhibitor, so they leave out any entropy that crowding takes. Estimated vibrations come from a rule of ours, which turns a gas's rigid motions into soft vibrations and is fitted to calculated ones, so their prefactors are only typical ones. On 919 calculated states, most of them outside that fit, it misses the free energy's thermal part by 12% on average (about 13-fold in a rate at 280 °C), and by far more with bulky ligands, so it's shifted to match a like calculated state where there is one. Every site is taken to cover 0.2 nm², to match the calculated one, to ignore its neighbours and to trap each molecule that strikes it while it's empty. Desorption follows from that by detailed balance. “At once” marks a constant over kT/h, about 10¹³ s⁻¹, where this theory fails and no spread is given. A reaction's rate is how fast an unreacted site is converted for good, if that were its only reaction. A product can fall back until its by-product leaves, or until a further step uses it up, which is assumed to take a second. Only the time that a site spends unreacted is counted, so a rate can exceed that step's. The rate includes the wait for a molecule, so it can't exceed the collisions, and methods that all reach that limit may still differ on the barrier. Tunnelling, other conformers and a weakly bound molecule's free gliding are left out, so the spread isn't the whole error. These are single steps on an ideal face, and not rates of growth."}, "known_errors": ["This method's transition states missed our check against measurements: r²SCAN+rVV10 put 18 of 19, mostly of small molecules on silicon and metals, lower against the gas than experiments do, and was off by 0.38 eV on average (76% of their mean size, or 3.7 decades in a rate at 250 °C), and rev-vdW-DF2 by 0.30 eV (59%). A second check judged r²SCAN+rVV10's mean errors by pass marks that we fixed beforehand. Its measurements are mostly of small molecules, and its desorptions mostly of weakly bound ones, near 200 K. The 55 free-energy barriers to desorption from metals were 22% off, mostly too high, which passes, but is no better than guessing one value for all (rev-vdW-DF2 was 30% off, mostly too low, and misses). Without Au and Ag r²SCAN+rVV10's error is 32%, which would miss. The 31 on bare oxides and graphite were 18% off, which passes (rev-vdW-DF2 was 29% off, and misses). The 20 prefactors of desorption were 1.5 decades off, mostly too high, which only just passes, but is no better than guessing one value for all. The 16 free-energy barriers to a first reaction on metals were 26% off, mostly too low, which misses (rev-vdW-DF2 was 26% off, mostly too low, and misses). The 14 free-energy barriers to a layer's decomposition on metals were 51% off, mostly too high, which misses, and is no better than guessing one value for all (rev-vdW-DF2 was 50% off, and misses). The worst was four times too high, in a perfect layer that left its fragments no free site, and 3 more layers gave no value. The 10 chances that a precursor reacts at a collision were 4.2 decades off, too high in 8, which misses, and is no better than guessing one value for all (rev-vdW-DF2 was 4.0 decades off, too high in 8, and misses). About half of those references are our estimates from the dose that saturates a face, whereas the calculation is for its best site. The 12 chances that H₂ or CH₄ reacts at a collision with a metal were 1.6 decades off, too high in 12, which passes (rev-vdW-DF2 was 1.0 decades off, too high in 10, and passes). The 43 full layers' densities were 27% off, which misses. On metals the outcome was right for 42 of 43 molecules that react on heating, and 18 of 27 that leave whole, which misses. Another 5 of its slowest cases hadn't ended. No rate was checked for a precursor of Mo, Ru or Hf, on a native oxide, or for any precursor on a layer.", "The layer is one packing in a small periodic cell, on an ideal slab, and a missing molecule repeats in every cell. A real layer has a range of gaps, and boundaries and dirt, and can spread aside to make room. A co-reactant can also change it, as by hydrolysing a silane's remaining ligands. So these numbers don't say whether a real film grows. No barrier in a layer has been checked against a measurement.", "Forty cases on layers were searched again, from another seed and with twice the effort. In r²SCAN+rVV10, 76 bound states moved by 0.06 eV on average (5% of the binding), and three were lower by 0.2 to 0.9 eV. 126 reactions' tops moved by 0.15 eV (13% of their mean distance from the gas's level): 12 were lower by 0.2 to 1.3 eV, and 14 higher by 0.2 to 1.0. So the fastest rate at 250 °C moved over a hundredfold on 17 of 75 faces. Both searches share their potentials and their rules for sites, and can miss the same path.", "Outside the rates, energies are electronic ones, extrapolated to no smearing, with no zero-point, thermal or entropy terms and no spin–orbit coupling. They hold for this slab and coverage, and the slab's size wasn't varied for this case.", "These are calculated steps on ideal slabs, and no forecast of whether or where a film grows, even where the methods agree. A rule that we built on such steps called 22 of 50 published cases of selective deposition rightly (44%), where always saying “no selectivity” gets 25."], "on_the_full_layer": {"the_layer_alone": {"room_above_the_roomiest_site_Å": 3.4, "work_function_eV": 2.37, "dipole_e_Å": 0.15}, "binding": {"value": {"quantity": "adsorption energy of the whole precursor, which is negative where it binds", "eV": {"r²SCAN+rVV10": -3.06, "optB88-vdW": -2.69, "rev-vdW-DF2": -2.52}, "agreement": "The slab's 3 methods with dispersion agree on the sign, and span 0.54 eV, or 18% of r²SCAN+rVV10's value."}, "held_by": "bonding of its Ti to an inhibitor's N, bonding of its Ti to the face's N and bonding of its Cl to the face's Ti", "shortest_distances_Å": {"its Cl to the face's Ti": 2.44, "its Ti to the face's N": 2.1, "its Ti to an inhibitor's N": 2.09}, "height_of_its_Ti_above_the_undisturbed_layer's_highest_heavy_atom_Å": -0.7, "bader_charge_of_the_bound_molecule_e": -0.83}, "reactions": [{"sort": "scission of its Ti–Cl bond", "equation": "TiCl₄ → TiCl₃* + Cl*", "outcome": "DFT converged a saddle, which in the learned potential leads from the whole precursor to the products. On the way in between the inhibitors, the potential found no hump that lay above both its own top of the reaction and a level 1.1 eV under the gas.", "values": [{"quantity": "energy of the saddle, from the layer and the gas apart", "eV": {"r²SCAN+rVV10": -2.73, "optB88-vdW": -2.43, "rev-vdW-DF2": -2.24}, "agreement": "The slab's 3 methods with dispersion agree on the sign, and span 0.49 eV, or 18% of r²SCAN+rVV10's value."}, {"quantity": "barrier, from the bound precursor to the saddle", "eV": {"r²SCAN+rVV10": 0.33, "optB88-vdW": 0.26, "rev-vdW-DF2": 0.28}, "agreement": "The slab's 3 methods with dispersion span 0.07 eV, or 21% of r²SCAN+rVV10's value."}, {"quantity": "that top less the same reaction's on the clean face, each from its own reactants apart, in its own cell and at its own best site, which needn't be the same one", "eV": {"r²SCAN+rVV10": 0.4, "optB88-vdW": 0.37, "rev-vdW-DF2": 0.38}, "agreement": "The slab's 3 methods with dispersion agree on the sign, and span 0.03 eV, or 8% of r²SCAN+rVV10's value."}, {"quantity": "reaction energy with all the products on the surface, from the layer and the gas apart", "eV": {"r²SCAN+rVV10": -3.24, "optB88-vdW": -2.83, "rev-vdW-DF2": -2.65}, "agreement": "The slab's 3 methods with dispersion agree on the sign, and span 0.59 eV, or 18% of r²SCAN+rVV10's value."}], "states": [{"state": "the reaction's top", "energy_eV": -2.73, "lengths_Å": {"Ti215–Cl216": 3.17, "Ti215–Ti135": 3.09, "Cl216–Ti134": 2.78}, "height_of_its_Ti_above_the_undisturbed_layer's_highest_heavy_atom_Å": -0.7, "bonded_neighbours_Å": {"Ti134": "N114 2.04, N146 2.11, N147 2.11, N151 2.13, N152 2.13, Cl216 2.78", "Ti135": "N147 2.07, N115 2.08, N152 2.08, N153 2.16, N141 2.21, Cl216 2.72", "Ti215": "N180 2.07, N153 2.08, Cl217 2.36, Cl219 2.36, Cl218 2.40", "Cl216": "Ti135 2.72, Ti134 2.78"}, "bader_charges_e": {"Ti134": 1.87, "Ti135": 1.8, "Ti215": 1.86, "Cl216": -0.73}, "work_function_eV": 3.41, "dipole_e_Å": -0.89}, {"state": "the products on the surface", "energy_eV": -3.24, "lengths_Å": {"Ti215–Cl216": 5.26, "Ti215–Ti135": 3.02, "Cl216–Ti134": 2.46}, "height_of_its_Ti_above_the_undisturbed_layer's_highest_heavy_atom_Å": -1.0, "bonded_neighbours_Å": {"Ti134": "N146 2.10, N151 2.13, N152 2.13, N147 2.13, N114 2.14, Cl216 2.46", "Ti135": "N147 2.08, N152 2.08, N115 2.10, N153 2.19, N141 2.19, Cl219 2.55", "Ti215": "N153 1.94, N180 2.07, Cl219 2.32, Cl217 2.37, Cl218 2.38", "Cl216": "Ti134 2.46"}, "bader_charges_e": {"Ti134": 1.92, "Ti135": 1.83, "Ti215": 1.81, "Cl216": -0.71}, "work_function_eV": 2.95, "dipole_e_Å": -0.44}], "positions_Å": {"the reaction's top": "N114 1.34 4.00 10.26; N115 4.00 5.35 10.26; Ti129 2.62 8.07 12.34; Ti134 1.36 4.02 12.30; Ti135 3.89 5.30 12.33; Ti136 6.69 6.60 12.37; N141 6.00 4.65 12.31; N146 -0.65 4.68 12.35; N147 1.96 6.05 12.22; N151 0.68 2.01 12.37; N152 3.35 3.28 12.27; N153 4.63 7.32 12.52; N180 5.22 9.25 14.75; Ti215 4.47 7.32 14.60; Cl216 2.60 4.76 14.67; Cl217 2.24 8.06 14.74; Cl218 6.57 6.17 14.83; Cl219 4.30 6.92 16.92"}}], "not_searched": ["No further reaction was searched, since in the learned potential the precursor reacts freely with the face itself."], "rates": {"celsius": [150, 250, 350], "gas_pressure_Pa": 10, "log10_collisions_with_a_site_per_second": [4.3, 4.2, 4.2], "the_whole_molecule": {"vibrations": "estimated", "entropy_of_adsorption_J_per_mol_K_at_250_C_and_1_bar": -195, "desorption": {"log10_prefactor_per_second_at_250_C": 18.2, "arrhenius_activation_energy_eV_at_250_C": {"r²SCAN+rVV10": 2.99, "rev-vdW-DF2": 2.46, "optB88-vdW": 2.63}, "log10_rate_constant_per_second": {"r²SCAN+rVV10": [-17.5, -10.7, -6.1], "rev-vdW-DF2": [-11.1, -5.5, -1.7], "optB88-vdW": [-13.2, -7.2, -3.1], "spread": [6.4, 5.2, 4.4]}}, "log10_share_of_sites_taken_if_it_did_not_react": {"r²SCAN+rVV10": [0.0, 0.0, 0.0], "rev-vdW-DF2": [0.0, 0.0, 0.0], "optB88-vdW": [0.0, 0.0, 0.0], "spread": [0.0, 0.0, 0.0]}}, "reactions": [{"equation": "TiCl₄ → TiCl₃* + Cl*", "note": "By r²SCAN+rVV10 at 150 °C its product mostly falls back, so its rate rests on the assumed further step, and would be higher if that is quicker.", "vibrations": "from the clean face and estimated", "over_its_transition_state_from_the_bound_molecule": {"log10_prefactor_per_second_at_250_C": 13.1, "arrhenius_activation_energy_eV_at_250_C": {"r²SCAN+rVV10": 0.38, "rev-vdW-DF2": 0.33, "optB88-vdW": 0.31}, "log10_rate_constant_per_second": {"r²SCAN+rVV10": [8.6, 9.4, 10.0], "rev-vdW-DF2": [9.2, 9.9, 10.4], "optB88-vdW": [9.4, 10.1, 10.6], "spread": [0.8, 0.7, 0.6]}}, "log10_reverse_rate_constant_per_second": {"r²SCAN+rVV10": [6.1, 7.2, 8.0], "rev-vdW-DF2": [7.2, 8.2, 8.8], "optB88-vdW": [7.4, 8.3, 8.9], "spread": [1.3, 1.1, 0.9]}, "log10_rate_of_first_reaching_its_product_per_site_per_second": {"r²SCAN+rVV10": [4.3, 4.2, 4.2], "rev-vdW-DF2": [4.3, 4.2, 4.2], "optB88-vdW": [4.3, 4.2, 4.2], "spread": [0.0, 0.0, 0.0]}, "log10_rate_per_site_per_second": {"r²SCAN+rVV10": [2.5, 2.2, 2.0], "rev-vdW-DF2": [2.0, 1.7, 1.6], "optB88-vdW": [2.0, 1.8, 1.7], "spread": [0.5, 0.5, 0.4]}}]}}, "on_the_layer_with_one_molecule_missing": {"doubts": ["Some of these results are doubtful; see the notes after them."], "the_layer_alone": {"room_above_the_roomiest_site_Å": 6.0, "work_function_eV": 2.56, "dipole_e_Å": -0.02}, "binding": {"doubts": ["Some of these results are doubtful; see the notes after them."], "value": {"quantity": "adsorption energy of the whole precursor, which is negative where it binds", "eV": {"r²SCAN+rVV10": -4.51, "optB88-vdW": -4.17, "rev-vdW-DF2": -3.97}, "agreement": "The slab's 3 methods with dispersion agree on the sign, and span 0.54 eV, or 12% of r²SCAN+rVV10's value."}, "held_by": "bonding of its Ti to the face's N and bonding of its Cl to the face's Ti", "shortest_distances_Å": {"its Cl to the face's Ti": 2.51, "its Ti to the face's N": 1.95}, "height_of_its_Ti_above_the_undisturbed_layer's_highest_heavy_atom_Å": -0.9, "bader_charge_of_the_bound_molecule_e": -1.04, "notes": ["optB88-vdW's values are less sure, since the program warned of the bound precursor and the layer alone (density in vacuum).", "rev-vdW-DF2's values are less sure, since the program warned of the bound precursor and the layer alone (density in vacuum)."], "notes_on_the_results": {"doubts": ["The program warned of the electronic state or energy of the bound precursor (density in vacuum)."]}}, "reactions": [{"sort": "scission of its Ti–Cl bond", "equation": "TiCl₄ → TiCl₃* + Cl*", "outcome": "DFT converged a saddle, which in the learned potential leads from the whole precursor to the products. On the way in between the inhibitors, the potential found no hump that lay above both its own top of the reaction and a level 1.1 eV under the gas.", "doubts": ["Some of these results are doubtful; see the notes after them."], "values": [{"quantity": "energy of the saddle, from the layer and the gas apart", "eV": {"r²SCAN+rVV10": -3.33, "optB88-vdW": -3.01, "rev-vdW-DF2": -2.78}, "agreement": "The slab's 3 methods with dispersion agree on the sign, and span 0.55 eV, or 17% of r²SCAN+rVV10's value."}, {"quantity": "barrier, from the bound precursor to the saddle", "eV": {"r²SCAN+rVV10": 1.18, "optB88-vdW": 1.16, "rev-vdW-DF2": 1.19}, "agreement": "The slab's 3 methods with dispersion span 0.03 eV, or 3% of r²SCAN+rVV10's value."}, {"quantity": "that top less the same reaction's on the clean face, each from its own reactants apart, in its own cell and at its own best site, which needn't be the same one", "eV": {"r²SCAN+rVV10": -0.2, "optB88-vdW": -0.21, "rev-vdW-DF2": -0.16}, "agreement": "The slab's 3 methods with dispersion agree on the sign, and span 0.05 eV, or 25% of r²SCAN+rVV10's value."}, {"quantity": "reaction energy with all the products on the surface, from the layer and the gas apart", "eV": {"r²SCAN+rVV10": -3.6, "optB88-vdW": -3.21, "rev-vdW-DF2": -2.96}, "agreement": "The slab's 3 methods with dispersion agree on the sign, and span 0.64 eV, or 18% of r²SCAN+rVV10's value."}], "notes": ["optB88-vdW's values are less sure, since the program warned of the reaction's top, the products on the surface and the layer alone (density in vacuum).", "rev-vdW-DF2's values are less sure, since the program warned of the reaction's top, the products on the surface and the layer alone (density in vacuum).", "In rev-vdW-DF2 the atoms' moments differ much from r²SCAN+rVV10's in the reaction's top."], "states": [{"state": "the reaction's top", "energy_eV": -3.33, "lengths_Å": {"Ti188–Cl191": 3.8, "Ti188–N146": 1.95, "Cl191–Ti123": 2.62}, "height_of_its_Ti_above_the_undisturbed_layer's_highest_heavy_atom_Å": -0.9, "bonded_neighbours_Å": {"Ti123": "N103 2.10, N156 2.11, N155 2.12, N158 2.13, N159 2.15, Cl191 2.62", "N146": "Ti188 1.95, Ti94 2.07, Ti140 2.18, Ti134 2.18, Ti133 2.21, Ti128 2.23", "Ti188": "N146 1.95, Cl189 2.33, Cl192 2.35, Cl190 2.35", "Cl191": "Ti123 2.62, Ti128 2.83"}, "bader_charges_e": {"Ti123": 1.9, "N146": -1.89, "Ti188": 1.65, "Cl191": -0.74}, "moments_muB": {"cell": 0.89, "Ti123": 0.01, "N146": 0.0, "Ti188": 0.73, "Cl191": 0.01}, "work_function_eV": 3.41, "dipole_e_Å": -0.89}, {"state": "the products on the surface", "energy_eV": -3.6, "lengths_Å": {"Ti188–Cl191": 4.94, "Ti188–N146": 1.93, "Cl191–Ti123": 2.35}, "height_of_its_Ti_above_the_undisturbed_layer's_highest_heavy_atom_Å": -0.9, "bonded_neighbours_Å": {"Ti123": "N155 2.11, N156 2.11, N158 2.12, N159 2.15, N103 2.20, Cl191 2.35", "N146": "Ti188 1.93, Ti94 2.06, Ti134 2.19, Ti140 2.19, Ti133 2.20, Ti128 2.21", "Ti188": "N146 1.93, Cl189 2.33, Cl190 2.35, Cl192 2.38", "Cl191": "Ti123 2.35"}, "bader_charges_e": {"Ti123": 1.96, "N146": -1.9, "Ti188": 1.59, "Cl191": -0.7}, "moments_muB": {"cell": 1.14, "Ti123": 0.01, "N146": 0.0, "Ti188": 0.84, "Cl191": 0.0}, "work_function_eV": 3.5, "dipole_e_Å": -0.98}], "positions_Å": {"the reaction's top": "Ti94 12.68 4.68 10.41; N103 12.02 9.35 10.27; Ti123 12.03 9.34 12.37; Ti128 13.37 6.81 12.34; Ti133 12.01 2.59 12.37; Ti134 14.75 4.04 12.36; Ti140 10.61 5.36 12.35; N146 12.68 4.70 12.48; N155 10.02 10.00 12.39; N156 12.70 11.35 12.38; N158 11.31 7.34 12.25; N159 14.08 8.73 12.25; Ti188 12.53 4.46 14.41; Cl189 10.48 5.46 14.90; Cl190 14.81 4.23 14.96; Cl191 12.66 8.25 14.66; Cl192 11.92 2.26 14.94"}, "notes_on_the_results": {"doubts": ["The program warned of the electronic state or energy of the reaction's top (density in vacuum).", "The program warned of the electronic state or energy of the products on the surface (density in vacuum)."]}}], "not_searched": ["No further reaction was searched, since in the learned potential the precursor reacts freely with the face itself."], "note_on_the_rates": "The bound precursor hardly leaves at these temperatures, so its metal is taken up however slowly it then reacts.", "rates": {"celsius": [150, 250, 350], "gas_pressure_Pa": 10, "log10_collisions_with_a_site_per_second": [4.3, 4.2, 4.2], "the_whole_molecule": {"vibrations": "estimated", "entropy_of_adsorption_J_per_mol_K_at_250_C_and_1_bar": -195, "desorption": {"log10_prefactor_per_second_at_250_C": 18.2, "arrhenius_activation_energy_eV_at_250_C": {"r²SCAN+rVV10": 4.45, "rev-vdW-DF2": 3.91, "optB88-vdW": 4.11}, "log10_rate_constant_per_second": {"r²SCAN+rVV10": [-34.8, -24.7, -17.8], "rev-vdW-DF2": [-28.4, -19.5, -13.4], "optB88-vdW": [-30.8, -21.4, -15.1], "spread": [6.4, 5.2, 4.4]}}, "log10_share_of_sites_taken_if_it_did_not_react": {"r²SCAN+rVV10": [0.0, 0.0, 0.0], "rev-vdW-DF2": [0.0, 0.0, 0.0], "optB88-vdW": [0.0, 0.0, 0.0], "spread": [0.0, 0.0, 0.0]}}, "reactions": [{"equation": "TiCl₄ → TiCl₃* + Cl*", "note": "By r²SCAN+rVV10 at 150 °C its product mostly falls back, so its rate rests on the assumed further step, and would be higher if that is quicker.", "vibrations": "from the clean face and estimated", "over_its_transition_state_from_the_bound_molecule": {"log10_prefactor_per_second_at_250_C": 13.1, "arrhenius_activation_energy_eV_at_250_C": {"r²SCAN+rVV10": 1.23, "rev-vdW-DF2": 1.23, "optB88-vdW": 1.2}, "log10_rate_constant_per_second": {"r²SCAN+rVV10": [-1.5, 1.3, 3.2], "rev-vdW-DF2": [-1.6, 1.2, 3.1], "optB88-vdW": [-1.2, 1.5, 3.4], "spread": [0.4, 0.3, 0.3]}}, "log10_reverse_rate_constant_per_second": {"r²SCAN+rVV10": [8.9, 9.6, 10.0], "rev-vdW-DF2": [10.0, 10.4, 10.7], "optB88-vdW": [9.8, 10.3, 10.6], "spread": [1.1, 0.8, 0.7]}, "log10_rate_of_first_reaching_its_product_per_site_per_second": {"r²SCAN+rVV10": [-1.5, 1.3, 3.1], "rev-vdW-DF2": [-1.6, 1.2, 3.1], "optB88-vdW": [-1.2, 1.5, 3.3], "spread": [0.4, 0.3, 0.2]}, "log10_rate_per_site_per_second": {"r²SCAN+rVV10": [-10.5, -8.3, -6.8], "rev-vdW-DF2": [-11.6, -9.2, -7.6], "optB88-vdW": [-11.0, -8.8, -7.2], "spread": [1.1, 0.9, 0.8]}}]}, "notes_on_the_results": {"doubts": ["The program warned of the electronic state or energy of the layer alone (density in vacuum)."]}}, "run_times": ["annealing of the layer with the learned potential PET-MAD and D3(BJ), 2 runs (187 to 214 atoms): 506 to 671 s each on 16 vCPUs (AMD EPYC).", "search for the precursor's poses on the layer with the learned potential PET-MAD and D3(BJ), 2 runs (192 to 219 atoms): 630 to 665 s each on 16 vCPUs (Intel Xeon).", "search for the precursor's reaction in the layer with the learned potential PET-MAD and D3(BJ), 2 runs (192 to 219 atoms): 3,087 to 3,563 s each on 16 vCPUs (AMD EPYC, Intel Xeon).", "r²SCAN+rVV10 relaxation of a molecule in the DFT code, with the learned potential PET-MAD choosing the steps (5 atoms): 19 s on 8 vCPUs (AMD EPYC).", "r²SCAN+rVV10 single point of a molecule in the DFT code, with a search for lower electronic states (5 atoms): 26 s on 8 vCPUs (AMD EPYC).", "r²SCAN+rVV10 relaxation, with the learned potential PET-MAD choosing the steps, 8 runs (187 to 219 atoms): 166 to 546 s each on 16 vCPUs (AMD EPYC, Intel Xeon).", "anneals by molecular dynamics, and relaxations with a learned potential, and not DFT, 6 runs (192 to 219 atoms): 83 to 209 s each on one shared H100.", "r²SCAN+rVV10 single point, with a search for lower electronic states, 7 runs (187 to 219 atoms): 1,005 to 2,994 s each on 16 vCPUs (AMD EPYC, Intel Xeon).", "r²SCAN+rVV10 search for a saddle in the DFT code, with the learned potential PET-MAD choosing the steps, 3 runs (192 to 219 atoms): 273 to 672 s each on 16 vCPUs (AMD EPYC, Intel Xeon).", "a run of the DFT code that needed more memory (219 atoms): 626 s on 16 vCPUs (AMD EPYC).", "r²SCAN+rVV10 single point, with a search for lower electronic states, 3 runs (192 to 219 atoms): 2,036 to 3,827 s each on 32 vCPUs (Intel Xeon).", "rev-vdW-DF2 single point, with a search for lower electronic states, 6 runs (187 to 219 atoms): 267 to 690 s each on 16 vCPUs (AMD EPYC, Intel Xeon).", "optB88-vdW single point, with a search for lower electronic states, 6 runs (187 to 219 atoms): 425 to 1,678 s each on 16 vCPUs (AMD EPYC, Intel Xeon).", "rev-vdW-DF2 single point of a molecule in the DFT code, with a search for lower electronic states (5 atoms): 15 s on 8 vCPUs (AMD EPYC).", "optB88-vdW single point of a molecule in the DFT code, with a search for lower electronic states (5 atoms): 17 s on 8 vCPUs (AMD EPYC).", "r²SCAN+rVV10 search for a saddle in the DFT code, with the learned potential PET-MAD choosing the steps (192 atoms): 1,928 s on 32 vCPUs (Intel Xeon).", "r²SCAN+rVV10 relaxation, with the learned potential PET-MAD choosing the steps (192 atoms): 771 s on 32 vCPUs (Intel Xeon).", "rev-vdW-DF2 single point, with a search for lower electronic states, 2 runs (192 atoms): 514 to 959 s each on 32 vCPUs (Intel Xeon).", "optB88-vdW single point, with a search for lower electronic states, 2 runs (192 atoms): 680 to 996 s each on 32 vCPUs (Intel Xeon)."]}